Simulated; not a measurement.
{"formula": "ZnNiCr4S8", "space_group": "F-43m", "property": "electronic permittivity and Born charges", "method": {"name": "HSE06 perturbation theory, with the ions held, on the structure from r²SCAN, in its magnetic order and averaged over that order's domains", "program": "dft", "known_error": "In our tests of HSE06 on 15 magnetic insulators, beside four in which it gave no value or didn't finish, the electronic permittivity was typically 6% from the measured one, and no crystal's mean error was much over 10%, except in two compounds of Eu, whose values were 20 and 51% too high."}, "notes": ["The indices and the reflectance, at normal incidence, hold well below the gap and above the vibrations, and the polarisability is by Clausius and Mossotti's relation.", "Tensors have x along a and y in the plane of a and b, and a Born tensor is that of the atom at its site's listed position, with a row for each direction of the field. An element's sites are numbered in the structure's order.", "The structure's stability wasn't tested in HSE06.", "The remaining notes are on the crystal's structure and ground state.", "r²SCAN's large moments can open a gap in a chalcogenide or pnictide of Fe, Co or Ni that is really a metal, as FeSe is, though a real gap may also be over twice as wide.", "r²SCAN can choose the wrong magnetic order, or give one to a crystal that really has none."], "caution": "Some of these results are doubtful; see the notes after them.", "structure": {"cell": {"a": 9.935}, "sites": [["Zn", "4a", 0, 0, 0], ["Ni", "4c", 0.25, 0.25, 0.25], ["Cr", "16e", 0.6243, 0.6243, 0.6243], ["S", "16e", 0.3824, 0.3824, 0.3824], ["S", "16e", 0.8654, 0.8654, 0.8654]], "relaxed_in": "r²SCAN", "starting_structure": "a calculated one, made by putting other elements into a structure from the Materials Project or the Crystallography Open Database and relaxing it with the learned potential PET-OMat"}, "values": {"electronic_permittivity": 8.22, "refractive_index": 2.87, "principal_refractive_indices": [2.867, 2.867, 2.867], "birefringence": 0.0, "reflectance_below_the_gap": 0.233, "electronic_polarisability_Å3_per_formula_unit": 41.3, "electronic_permittivity_tensor": [[8.22, 0, 0], [0, 8.22, 0], [0, 0, 8.22]], "born_charges_e": [{"site": "Zn", "mean": 2.3}, {"site": "Ni", "mean": 2.09}, {"site": "Cr", "mean": 2.39, "tensor": [[2.39, 0.54, 0.54], [0.54, 2.39, 0.54], [0.54, 0.54, 2.39]]}, {"site": "S1", "mean": -1.81, "tensor": [[-1.81, -0.03, -0.03], [-0.03, -1.81, -0.03], [-0.03, -0.03, -1.81]]}, {"site": "S2", "mean": -1.67, "tensor": [[-1.67, -0.09, -0.09], [-0.09, -1.67, -0.09], [-0.09, -0.09, -1.67]]}]}, "ground_state": {"method": "r²SCAN", "program": "dft", "energy_above_hull_meV_per_atom": 3, "magnetic_order": "ferrimagnetic"}, "notes_on_the_results": {"notes": ["Where the gap without exact exchange is narrow or closed, as it is here, HSE06's electronic permittivity can be far off.", "The remaining notes are on the crystal's structure and ground state.", "A distortion to a lower symmetry strains the crystal by up to 1.3% and shifts atoms by up to 0.05 Å, which is averaged out in the structure that is given."]}, "run_times": {"this_property": ["HSE06 single point (14 atoms, 50 k-points, spin-polarised): 51 s on 16 vCPUs (AMD EPYC).", "HSE06 DFPT permittivity and Born charges with their ground state (14 atoms, 50 k-points, further k-points of its own for the field's response, spin-polarised): 5.2 min on 32 vCPUs (AMD EPYC).", "Together these used 3.0 vCPU-hours."]}}